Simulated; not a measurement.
{"material": "amorphous Zr₀.₆Si₀.₄O₁.₇₁N₀.₁₉ on GaN", "family": "amorphous insulators on GaN and silicon carbide", "design": {"channel": "GaN", "host": "Zr", "guest": "Si", "share": 0.4, "nitrogen": 0.1}, "what": "one periodic stack of amorphous Zr₀.₆Si₀.₄O₁.₇₁N₀.₁₉ and GaN(0001), with two interfaces", "formula": "Ga120Zr24H18N128O77Si16", "method": "Quenched from the melt with the learned potential PET-MAD, and partly relaxed in r²SCAN with the channel's inner planes held. The barriers use this stack's line-up, HSE06 edges for the channel, and dielectric-dependent PBE0 edges for the vibrating glass. The channel is two mirrored halves, whose backs are capped with hydrogen and face each other across a gap.", "check_against_measurements": {"summary": "Barriers for holes were compared with 18 photoemission values from three groups, mostly of simple oxides on GaN. A change of insulator within one group's values was 0.63 eV off, against 1.03 eV for predicting no change, but among the metal oxides alone it was hardly better than predicting no change. Barriers for electrons failed the same check (1.6 eV off, no better than no change), and oxynitrides, the interface's own dipole and the other properties are unchecked.", "properties": {"barrier for holes": {"bar": "missed, with an error in a change of 0.63 eV, where 0.5 was allowed and predicting no change gives 1.03", "least_change_taken_as_resolved": "0.65 eV"}}, "failed": {"barrier for electrons": "an error in a change of 1.63 eV, against a bar of 0.50 and 1.60 for predicting no change"}}, "known_limit": "Against 12 measured cases on GaN and SiC, ten of this method's conduction edges were within about 0.8 eV, as often high as low. MgO's was about 3 eV too low, and that of an oxide of Al and Ti 1.5 eV too high. So a change in the barrier for electrons between insulators was no better than predicting none.", "caveats": ["By our own rule, a cell is partly crystallised if its cations' strongest Bragg peak is over half a perfect crystal's. Glassy ones have 0.15 to 0.4 of it, and some lie between.", "The hybrid's gaps of these glasses can miss those of real films by about 2 eV either way. Silica's is 9.9 eV against a measured 8.9 (Afanas'ev and Stesmans, 2000), and MgO's barriers on GaN are 2.3 eV for holes and 0.1 for electrons, against a measured 1.2 and 2.8 (Supardan and colleagues, 2019)."], "against_photoemission": "This very pair wasn't compared. In the check's ZrO₂ on GaN, the insulator's conduction edge over the channel's valence edge is 0.32 eV below one group's measured value, and the barrier for holes is 0.75 eV above one group's measured value. Nitrogen moves the valence edge, and this design may miss by another amount.", "quench_ps": 13.8, "partly_crystallised": false, "strongest_bragg_peak_of_the_cations": 0.32, "barriers_ev": {"electrons": 1.581, "holes": 1.303}, "r2scan_gap_at_one_k_point_ev": 1.928, "largest_force_left_ev_angstrom": 0.372, "structure_from_learned_potential": {"lattice_angstrom": [[9.567, 5.524, 0.0], [-9.567, 5.524, 0.0], [0.0, 0.0, 47.166]], "sites_fractional": [["Ga", 0.9985, 0.5071, 0.5936], ["Ga", 0.1672, 0.8443, 0.596], ["Ga", 0.9934, 0.0007, 0.5971], ["Ga", 0.1637, 0.3369, 0.5942], ["Ga", 0.3335, 0.6713, 0.5962], ["Ga", 0.3344, 0.1805, 0.5966], ["Ga", 0.5037, 0.508, 0.5943], ["Ga", 0.6672, 0.8396, 0.5951], ["Ga", 0.4984, 0.01, 0.5947], ["Ga", 0.6691, 0.3395, 0.5951], ["Ga", 0.8339, 0.673, 0.5906], ["Ga", 0.831, 0.1713, 0.5938], ["N", 0.1679, 0.6749, 0.5825], ["N", 0.3307, 0.0105, 0.5817], ["N", 0.1621, 0.1674, 0.5827], ["N", 0.3324, 0.5038, 0.5814], ["N", 0.4982, 0.8398, 0.5823], ["N", 0.5019, 0.3399, 0.5813], ["N", 0.668, 0.6752, 0.58], ["N", 0.833, 0.0043, 0.5811], ["N", 0.6667, 0.1731, 0.5804], ["N", 0.8338, 0.5045, 0.5796], ["N", 0.0012, 0.8414, 0.5806], ["N", 0.9992, 0.3401, 0.5814], ["Ga", 0.1673, 0.6683, 0.5404], ["Ga", 0.3327, 0.0016, 0.5404], ["Ga", 0.166, 0.1657, 0.5406], ["Ga", 0.3333, 0.5007, 0.5401], ["Ga", 0.4998, 0.8342, 0.5405], ["Ga", 0.5002, 0.3337, 0.5401], ["Ga", 0.6664, 0.6678, 0.5392], ["Ga", 0.8337, 1.0, 0.54], ["Ga", 0.6665, 0.1675, 0.5396], ["Ga", 0.833, 0.4995, 0.539], ["Ga", 0.0012, 0.8354, 0.5397], ["Ga", 0.9999, 0.334, 0.5397], ["N", 0.0, 0.5, 0.5262], ["N", 0.1667, 0.8333, 0.5262], ["N", 0.0, 0.0, 0.5262], ["N", 0.1667, 0.3333, 0.5262], ["N", 0.3333, 0.6667, 0.5262], ["N", 0.3333, 0.1667, 0.5262], ["N", 0.5, 0.5, 0.5262], ["N", 0.6667, 0.8333, 0.5262], ["N", 0.5, 0.0, 0.5262], ["N", 0.6667, 0.3333, 0.5262], ["N", 0.8333, 0.6667, 0.5262], ["N", 0.8333, 0.1667, 0.5262], ["Ga", 0.0, 0.5, 0.4847], ["Ga", 0.1667, 0.8333, 0.4847], ["Ga", 0.0, 0.0, 0.4847], ["Ga", 0.1667, 0.3333, 0.4847], ["Ga", 0.3333, 0.6667, 0.4847], ["Ga", 0.3333, 0.1667, 0.4847], ["Ga", 0.5, 0.5, 0.4847], ["Ga", 0.6667, 0.8333, 0.4847], ["Ga", 0.5, 0.0, 0.4847], ["Ga", 0.6667, 0.3333, 0.4847], ["Ga", 0.8333, 0.6667, 0.4847], ["Ga", 0.8333, 0.1667, 0.4847], ["N", 0.1667, 0.6667, 0.4712], ["N", 0.3333, 1.0, 0.4712], ["N", 0.1667, 0.1667, 0.4712], ["N", 0.3333, 0.5, 0.4712], ["N", 0.5, 0.8333, 0.4712], ["N", 0.5, 0.3333, 0.4712], ["N", 0.6667, 0.6667, 0.4712], ["N", 0.8333, 1.0, 0.4712], ["N", 0.6667, 0.1667, 0.4712], ["N", 0.8333, 0.5, 0.4712], ["N", 0.0, 0.8333, 0.4712], ["N", 1.0, 0.3333, 0.4712], ["Ga", 0.1667, 0.6667, 0.4297], ["Ga", 0.3333, 1.0, 0.4297], ["Ga", 0.1667, 0.1667, 0.4297], ["Ga", 0.3333, 0.5, 0.4297], ["Ga", 0.5, 0.8333, 0.4297], ["Ga", 0.5, 0.3333, 0.4297], ["Ga", 0.6667, 0.6667, 0.4297], ["Ga", 0.8333, 1.0, 0.4297], ["Ga", 0.6667, 0.1667, 0.4297], ["Ga", 0.8333, 0.5, 0.4297], ["Ga", 0.0, 0.8333, 0.4297], ["Ga", 1.0, 0.3333, 0.4297], ["N", 0.0, 0.5, 0.4161], ["N", 0.1667, 0.8333, 0.4161], ["N", 0.0, 0.0, 0.4161], ["N", 0.1667, 0.3333, 0.4161], ["N", 0.3333, 0.6667, 0.4161], ["N", 0.3333, 0.1667, 0.4161], ["N", 0.5, 0.5, 0.4161], ["N", 0.6667, 0.8333, 0.4161], ["N", 0.5, 0.0, 0.4161], ["N", 0.6667, 0.3333, 0.4161], ["N", 0.8333, 0.6667, 0.4161], ["N", 0.8333, 0.1667, 0.4161], ["Ga", 0.0, 0.5, 0.3746], ["Ga", 0.1667, 0.8333, 0.3746], ["Ga", 0.0, 0.0, 0.3746], ["Ga", 0.1667, 0.3333, 0.3746], ["Ga", 0.3333, 0.6667, 0.3746], ["Ga", 0.3333, 0.1667, 0.3746], ["Ga", 0.5, 0.5, 0.3746], ["Ga", 0.6667, 0.8333, 0.3746], ["Ga", 0.5, 0.0, 0.3746], ["Ga", 0.6667, 0.3333, 0.3746], ["Ga", 0.8333, 0.6667, 0.3746], ["Ga", 0.8333, 0.1667, 0.3746], ["N", 0.1667, 0.6667, 0.361], ["N", 0.3333, 1.0, 0.361], ["N", 0.1667, 0.1667, 0.361], ["N", 0.3333, 0.5, 0.361], ["N", 0.5, 0.8333, 0.361], ["N", 0.5, 0.3333, 0.361], ["N", 0.6667, 0.6667, 0.361], ["N", 0.8333, 1.0, 0.361], ["N", 0.6667, 0.1667, 0.361], ["N", 0.8333, 0.5, 0.361], ["N", 0.0, 0.8333, 0.361], ["N", 1.0, 0.3333, 0.361], ["H", 0.3333, 1.0, 0.3394], ["H", 0.1667, 0.1667, 0.3394], ["H", 0.3333, 0.5, 0.3394], ["H", 0.5, 0.8333, 0.3394], ["H", 0.6667, 0.6667, 0.3394], ["H", 0.6667, 0.1667, 0.3394], ["H", 0.8333, 0.5, 0.3394], ["H", 0.0, 0.8333, 0.3394], ["H", 1.0, 0.3333, 0.3394], ["Ga", 0.9938, 0.4977, 0.9997], ["Ga", 0.1789, 0.8381, 0.999], ["Ga", 0.0049, 0.0194, 0.0002], ["Ga", 0.1531, 0.3155, 0.0012], ["Ga", 0.3248, 0.6541, 0.9977], ["Ga", 0.3426, 0.1654, 0.0012], ["Ga", 0.4992, 0.4988, 0.0017], ["Ga", 0.6612, 0.8413, 0.9996], ["Ga", 0.5074, 0.9908, 0.0002], ["Ga", 0.6718, 0.3348, 0.0041], ["Ga", 0.8433, 0.6748, 0.9986], ["Ga", 0.8547, 0.169, 0.9982], ["N", 0.1629, 0.663, 0.012], ["N", 0.346, 0.0016, 0.0147], ["N", 0.1795, 0.166, 0.0154], ["N", 0.326, 0.4893, 0.0129], ["N", 0.4882, 0.8182, 0.0143], ["N", 0.5058, 0.3349, 0.0155], ["N", 0.6705, 0.6737, 0.0106], ["N", 0.8282, 0.9944, 0.0144], ["N", 0.6763, 0.1653, 0.0115], ["N", 0.8342, 0.5067, 0.0144], ["N", 0.0104, 0.8466, 0.0113], ["N", 0.0014, 0.3398, 0.0152], ["Ga", 0.1665, 0.6659, 0.054], ["Ga", 0.3349, 0.0003, 0.0553], ["Ga", 0.1685, 0.1667, 0.0558], ["Ga", 0.3317, 0.4987, 0.0546], ["Ga", 0.4979, 0.8307, 0.0552], ["Ga", 0.4998, 0.333, 0.056], ["Ga", 0.6681, 0.6685, 0.054], ["Ga", 0.8326, 0.9993, 0.0553], ["Ga", 0.6682, 0.1656, 0.0544], ["Ga", 0.8345, 0.5018, 0.0555], ["Ga", 0.0024, 0.8362, 0.0539], ["Ga", 0.9999, 0.3342, 0.0556], ["N", 0.0, 0.5, 0.0686], ["N", 0.1667, 0.8333, 0.0686], ["N", 0.0, 0.0, 0.0686], ["N", 0.1667, 0.3333, 0.0686], ["N", 0.3333, 0.6667, 0.0686], ["N", 0.3333, 0.1667, 0.0686], ["N", 0.5, 0.5, 0.0686], ["N", 0.6667, 0.8333, 0.0686], ["N", 0.5, 0.0, 0.0686], ["N", 0.6667, 0.3333, 0.0686], ["N", 0.8333, 0.6667, 0.0686], ["N", 0.8333, 0.1667, 0.0686], ["Ga", 0.0, 0.5, 0.1101], ["Ga", 0.1667, 0.8333, 0.1101], ["Ga", 0.0, 0.0, 0.1101], ["Ga", 0.1667, 0.3333, 0.1101], ["Ga", 0.3333, 0.6667, 0.1101], ["Ga", 0.3333, 0.1667, 0.1101], ["Ga", 0.5, 0.5, 0.1101], ["Ga", 0.6667, 0.8333, 0.1101], ["Ga", 0.5, 0.0, 0.1101], ["Ga", 0.6667, 0.3333, 0.1101], ["Ga", 0.8333, 0.6667, 0.1101], ["Ga", 0.8333, 0.1667, 0.1101], ["N", 0.1667, 0.6667, 0.1237], ["N", 0.3333, 1.0, 0.1237], ["N", 0.1667, 0.1667, 0.1237], ["N", 0.3333, 0.5, 0.1237], ["N", 0.5, 0.8333, 0.1237], ["N", 0.5, 0.3333, 0.1237], ["N", 0.6667, 0.6667, 0.1237], ["N", 0.8333, 1.0, 0.1237], ["N", 0.6667, 0.1667, 0.1237], ["N", 0.8333, 0.5, 0.1237], ["N", 0.0, 0.8333, 0.1237], ["N", 1.0, 0.3333, 0.1237], ["Ga", 0.1667, 0.6667, 0.1652], ["Ga", 0.3333, 1.0, 0.1652], ["Ga", 0.1667, 0.1667, 0.1652], ["Ga", 0.3333, 0.5, 0.1652], ["Ga", 0.5, 0.8333, 0.1652], ["Ga", 0.5, 0.3333, 0.1652], ["Ga", 0.6667, 0.6667, 0.1652], ["Ga", 0.8333, 1.0, 0.1652], ["Ga", 0.6667, 0.1667, 0.1652], ["Ga", 0.8333, 0.5, 0.1652], ["Ga", 0.0, 0.8333, 0.1652], ["Ga", 1.0, 0.3333, 0.1652], ["N", 0.0, 0.5, 0.1788], ["N", 0.1667, 0.8333, 0.1788], ["N", 0.0, 0.0, 0.1788], ["N", 0.1667, 0.3333, 0.1788], ["N", 0.3333, 0.6667, 0.1788], ["N", 0.3333, 0.1667, 0.1788], ["N", 0.5, 0.5, 0.1788], ["N", 0.6667, 0.8333, 0.1788], ["N", 0.5, 0.0, 0.1788], ["N", 0.6667, 0.3333, 0.1788], ["N", 0.8333, 0.6667, 0.1788], ["N", 0.8333, 0.1667, 0.1788], ["Ga", 0.0, 0.5, 0.2203], ["Ga", 0.1667, 0.8333, 0.2203], ["Ga", 0.0, 0.0, 0.2203], ["Ga", 0.1667, 0.3333, 0.2203], ["Ga", 0.3333, 0.6667, 0.2203], ["Ga", 0.3333, 0.1667, 0.2203], ["Ga", 0.5, 0.5, 0.2203], ["Ga", 0.6667, 0.8333, 0.2203], ["Ga", 0.5, 0.0, 0.2203], ["Ga", 0.6667, 0.3333, 0.2203], ["Ga", 0.8333, 0.6667, 0.2203], ["Ga", 0.8333, 0.1667, 0.2203], ["N", 0.1667, 0.6667, 0.2338], ["N", 0.3333, 1.0, 0.2338], ["N", 0.1667, 0.1667, 0.2338], ["N", 0.3333, 0.5, 0.2338], ["N", 0.5, 0.8333, 0.2338], ["N", 0.5, 0.3333, 0.2338], ["N", 0.6667, 0.6667, 0.2338], ["N", 0.8333, 1.0, 0.2338], ["N", 0.6667, 0.1667, 0.2338], ["N", 0.8333, 0.5, 0.2338], ["N", 0.0, 0.8333, 0.2338], ["N", 1.0, 0.3333, 0.2338], ["H", 0.3333, 1.0, 0.2555], ["H", 0.1667, 0.1667, 0.2555], ["H", 0.3333, 0.5, 0.2555], ["H", 0.5, 0.8333, 0.2555], ["H", 0.6667, 0.6667, 0.2555], ["H", 0.6667, 0.1667, 0.2555], ["H", 0.8333, 0.5, 0.2555], ["H", 0.0, 0.8333, 0.2555], ["H", 1.0, 0.3333, 0.2555], ["O", 0.8283, 0.8514, 0.9434], ["N", 0.6919, 0.3713, 0.6347], ["O", 0.514, 0.348, 0.6879], ["O", 0.8343, 0.4285, 0.8617], ["O", 0.3247, 0.6584, 0.6356], ["Zr", 0.1898, 0.2481, 0.8703], ["O", 0.8913, 0.5147, 0.7784], ["O", 0.0985, 0.9165, 0.9308], ["O", 0.1661, 0.2985, 0.8248], ["Zr", 0.7916, 0.407, 0.8166], ["Zr", 0.0485, 0.503, 0.8735], ["Zr", 0.76, 0.0202, 0.661], ["O", 0.5988, 0.2318, 0.8251], ["O", 0.5537, 0.6262, 0.9113], ["Zr", 0.1593, 0.7692, 0.7196], ["O", 0.0096, 0.1692, 0.9765], ["Zr", 0.4315, 0.1001, 0.8524], ["Si", 0.0641, 0.0776, 0.6977], ["Si", 0.6865, 0.6074, 0.8488], ["O", 0.319, 0.466, 0.6713], ["O", 0.3509, 0.0225, 0.8066], ["Zr", 0.7335, 0.8077, 0.9046], ["O", 0.664, 0.3453, 0.9626], ["N", 0.3747, 0.1786, 0.9615], ["O", 0.4944, 0.5929, 0.7726], ["O", 0.93, 0.8198, 0.7888], ["N", 0.7519, 0.3981, 0.7251], ["Si", 0.2984, 0.7585, 0.8713], ["O", 0.8941, 0.7455, 0.9046], ["Zr", 0.6665, 0.5249, 0.7044], ["O", 0.7917, 0.5928, 0.8257], ["N", 0.1488, 0.1384, 0.7303], ["O", 0.8558, 0.6631, 0.6296], ["O", 0.6903, 0.9548, 0.9131], ["O", 0.0795, 0.5904, 0.7382], ["Zr", 0.1466, 0.528, 0.6615], ["O", 0.9377, 0.4351, 0.9631], ["O", 0.6844, 0.168, 0.6807], ["O", 0.7355, 0.601, 0.7492], ["O", 0.5072, 0.031, 0.9294], ["O", 0.3582, 0.2576, 0.6355], ["O", 0.4902, 0.0595, 0.6312], ["Si", 0.9384, 0.7955, 0.9382], ["O", 0.2252, 0.4457, 0.7661], ["Zr", 0.3591, 0.2098, 0.7177], ["Si", 0.5092, 0.3352, 0.9528], ["Si", 0.7966, 0.1171, 0.7598], ["O", 0.9806, 0.5141, 0.6348], ["O", 0.4007, 0.0749, 0.6908], ["O", 0.527, 0.5562, 0.6314], ["O", 0.5853, 0.2182, 0.8797], ["O", 0.4495, 0.1388, 0.7452], ["Zr", 0.0123, 0.9636, 0.7512], ["O", 0.6606, 0.8459, 0.6346], ["O", 0.1431, 0.8817, 0.756], ["O", 0.6838, 0.1112, 0.7831], ["Zr", 0.9952, 0.8298, 0.6568], ["Zr", 0.1451, 0.8549, 0.7989], ["N", 0.9706, 0.3892, 0.8154], ["O", 0.3892, 0.9029, 0.8547], ["O", 0.1984, 0.188, 0.6776], ["O", 0.0629, 0.8758, 0.8391], ["Si", 0.5056, 0.4653, 0.8992], ["O", 0.9048, 0.1081, 0.8261], ["O", 0.1576, 0.6894, 0.6811], ["O", 0.1408, 0.7348, 0.8812], ["Si", 0.0029, 0.2727, 0.83], ["Zr", 0.8429, 0.2918, 0.7111], ["Si", 0.8009, 0.3493, 0.9448], ["Zr", 0.906, 0.928, 0.8224], ["O", 0.2686, 0.8672, 0.9646], ["O", 0.6433, 0.3714, 0.7806], ["O", 0.9126, 0.6827, 0.962], ["O", 0.5057, 0.4704, 0.9637], ["O", 0.5599, 0.8834, 0.6806], ["O", 0.16, 0.6889, 0.7965], ["O", 0.7666, 0.7739, 0.8607], ["Zr", 0.0831, 0.8925, 0.8821], ["O", 0.6291, 0.6662, 0.6893], ["O", 0.1166, 0.0692, 0.7965], ["O", 0.3262, 0.6143, 0.9598], ["O", 0.3788, 0.7506, 0.8993], ["N", 0.0261, 0.9022, 0.7005], ["O", 0.2347, 0.6094, 0.8545], ["Zr", 0.0828, 0.5037, 0.7752], ["O", 0.3559, 0.8425, 0.7278], ["O", 0.62, 0.9495, 0.969], ["O", 0.8226, 0.1544, 0.632], ["O", 0.7182, 0.8338, 0.8071], ["Si", 0.7026, 0.3791, 0.8845], ["O", 0.9211, 0.0816, 0.6901], ["Zr", 0.3198, 0.0094, 0.9356], ["O", 0.3051, 0.1977, 0.8401], ["Si", 0.2395, 0.2159, 0.8092], ["O", 0.1192, 0.4898, 0.9098], ["O", 0.5298, 0.3573, 0.919], ["O", 0.9564, 0.9636, 0.6365], ["Si", 0.7624, 0.4695, 0.7563], ["O", 0.0099, 0.3868, 0.6873], ["O", 0.0429, 0.0546, 0.8794], ["Si", 0.8331, 0.5172, 0.6448], ["Zr", 0.5255, 0.1505, 0.7837], ["O", 0.1532, 0.3291, 0.6335], ["O", 0.5598, 0.5729, 0.8279], ["O", 0.7982, 0.4077, 0.9134], ["Si", 0.2673, 0.3169, 0.6538], ["O", 0.8381, 0.5735, 0.6772], ["O", 0.2882, 0.0384, 0.8887], ["O", 0.4257, 0.403, 0.735], ["O", 0.9155, 0.2814, 0.7528], ["Si", 0.3686, 0.4409, 0.7639], ["Zr", 0.5333, 0.2084, 0.6574], ["Zr", 0.5048, 0.6714, 0.6586], ["O", 0.7699, 0.189, 0.9438], ["Si", 0.6453, 0.0272, 0.9377], ["O", 0.1537, 0.8668, 0.6344], ["Zr", 0.3203, 0.574, 0.9202], ["Zr", 0.6727, 0.6562, 0.7909], ["N", 0.6363, 0.4894, 0.8759], ["Zr", 0.5158, 0.9929, 0.7077], ["O", 0.0356, 0.308, 0.8648], ["O", 0.8649, 0.0183, 0.7622], ["O", 0.3531, 0.3146, 0.7865], ["O", 0.7041, 0.0812, 0.7302], ["N", 0.3316, 0.3999, 0.8958]]}, "structure_after_r2scan": {"lattice_angstrom": [[9.567, 5.524, 0.0], [-9.567, 5.524, 0.0], [0.0, 0.0, 47.166]], "sites_fractional": [["Ga", 0.9992, 0.506, 0.5937], ["Ga", 0.1667, 0.8414, 0.5969], ["Ga", 0.9917, 0.9993, 0.5966], ["Ga", 0.1629, 0.334, 0.5943], ["Ga", 0.3347, 0.6689, 0.5962], ["Ga", 0.3336, 0.1789, 0.5966], ["Ga", 0.5027, 0.5033, 0.5943], ["Ga", 0.6663, 0.8355, 0.595], ["Ga", 0.4983, 0.0064, 0.5945], ["Ga", 0.6692, 0.3367, 0.5952], ["Ga", 0.8317, 0.6685, 0.5912], ["Ga", 0.8294, 0.1679, 0.5935], ["N", 0.1688, 0.6737, 0.5827], ["N", 0.33, 0.008, 0.5823], ["N", 0.1605, 0.165, 0.5824], ["N", 0.3318, 0.5007, 0.5815], ["N", 0.4985, 0.837, 0.5822], ["N", 0.5024, 0.3369, 0.5812], ["N", 0.6673, 0.6717, 0.58], ["N", 0.8313, 0.0013, 0.5808], ["N", 0.6655, 0.1703, 0.5802], ["N", 0.8341, 0.5025, 0.5797], ["N", 0.9998, 0.8383, 0.5813], ["N", 0.9982, 0.3379, 0.5816], ["Ga", 0.1676, 0.6684, 0.5406], ["Ga", 0.3325, 0.0014, 0.5407], ["Ga", 0.1657, 0.1656, 0.5406], ["Ga", 0.3333, 0.5004, 0.5402], ["Ga", 0.4999, 0.834, 0.5405], ["Ga", 0.5004, 0.3335, 0.5401], ["Ga", 0.6664, 0.6675, 0.5393], ["Ga", 0.8334, 0.9996, 0.5399], ["Ga", 0.6664, 0.1673, 0.5396], ["Ga", 0.833, 0.4994, 0.539], ["Ga", 0.001, 0.8351, 0.54], ["Ga", 0.9997, 0.3338, 0.5399], ["N", 0.0, 0.5, 0.5262], ["N", 0.1667, 0.8333, 0.5262], ["N", 0.0, 0.0, 0.5262], ["N", 0.1667, 0.3333, 0.5262], ["N", 0.3333, 0.6667, 0.5262], ["N", 0.3333, 0.1667, 0.5262], ["N", 0.5, 0.5, 0.5262], ["N", 0.6667, 0.8333, 0.5262], ["N", 0.5, 0.0, 0.5262], ["N", 0.6667, 0.3333, 0.5262], ["N", 0.8333, 0.6667, 0.5262], ["N", 0.8333, 0.1667, 0.5262], ["Ga", 0.0, 0.5, 0.4847], ["Ga", 0.1667, 0.8333, 0.4847], ["Ga", 0.0, 0.0, 0.4847], ["Ga", 0.1667, 0.3333, 0.4847], ["Ga", 0.3333, 0.6667, 0.4847], ["Ga", 0.3333, 0.1667, 0.4847], ["Ga", 0.5, 0.5, 0.4847], ["Ga", 0.6667, 0.8333, 0.4847], ["Ga", 0.5, 0.0, 0.4847], ["Ga", 0.6667, 0.3333, 0.4847], ["Ga", 0.8333, 0.6667, 0.4847], ["Ga", 0.8333, 0.1667, 0.4847], ["N", 0.1667, 0.6667, 0.4712], ["N", 0.3333, 1.0, 0.4712], ["N", 0.1667, 0.1667, 0.4712], ["N", 0.3333, 0.5, 0.4712], ["N", 0.5, 0.8333, 0.4712], ["N", 0.5, 0.3333, 0.4712], ["N", 0.6667, 0.6667, 0.4712], ["N", 0.8333, 1.0, 0.4712], ["N", 0.6667, 0.1667, 0.4712], ["N", 0.8333, 0.5, 0.4712], ["N", 0.0, 0.8333, 0.4712], ["N", 1.0, 0.3333, 0.4712], ["Ga", 0.1667, 0.6667, 0.4297], ["Ga", 0.3333, 1.0, 0.4297], ["Ga", 0.1667, 0.1667, 0.4297], ["Ga", 0.3333, 0.5, 0.4297], ["Ga", 0.5, 0.8333, 0.4297], ["Ga", 0.5, 0.3333, 0.4297], ["Ga", 0.6667, 0.6667, 0.4297], ["Ga", 0.8333, 1.0, 0.4297], ["Ga", 0.6667, 0.1667, 0.4297], ["Ga", 0.8333, 0.5, 0.4297], ["Ga", 0.0, 0.8333, 0.4297], ["Ga", 1.0, 0.3333, 0.4297], ["N", 0.0, 0.5, 0.4161], ["N", 0.1667, 0.8333, 0.4161], ["N", 0.0, 0.0, 0.4161], ["N", 0.1667, 0.3333, 0.4161], ["N", 0.3333, 0.6667, 0.4161], ["N", 0.3333, 0.1667, 0.4161], ["N", 0.5, 0.5, 0.4161], ["N", 0.6667, 0.8333, 0.4161], ["N", 0.5, 0.0, 0.4161], ["N", 0.6667, 0.3333, 0.4161], ["N", 0.8333, 0.6667, 0.4161], ["N", 0.8333, 0.1667, 0.4161], ["Ga", 0.0, 0.5, 0.3746], ["Ga", 0.1667, 0.8333, 0.3746], ["Ga", 0.0, 0.0, 0.3746], ["Ga", 0.1667, 0.3333, 0.3746], ["Ga", 0.3333, 0.6667, 0.3746], ["Ga", 0.3333, 0.1667, 0.3746], ["Ga", 0.5, 0.5, 0.3746], ["Ga", 0.6667, 0.8333, 0.3746], ["Ga", 0.5, 0.0, 0.3746], ["Ga", 0.6667, 0.3333, 0.3746], ["Ga", 0.8333, 0.6667, 0.3746], ["Ga", 0.8333, 0.1667, 0.3746], ["N", 0.1667, 0.6667, 0.361], ["N", 0.3333, 1.0, 0.361], ["N", 0.1667, 0.1667, 0.361], ["N", 0.3333, 0.5, 0.361], ["N", 0.5, 0.8333, 0.361], ["N", 0.5, 0.3333, 0.361], ["N", 0.6667, 0.6667, 0.361], ["N", 0.8333, 1.0, 0.361], ["N", 0.6667, 0.1667, 0.361], ["N", 0.8333, 0.5, 0.361], ["N", 0.0, 0.8333, 0.361], ["N", 1.0, 0.3333, 0.361], ["H", 0.3333, 1.0, 0.3394], ["H", 0.1667, 0.1667, 0.3394], ["H", 0.3333, 0.5, 0.3394], ["H", 0.5, 0.8333, 0.3394], ["H", 0.6667, 0.6667, 0.3394], ["H", 0.6667, 0.1667, 0.3394], ["H", 0.8333, 0.5, 0.3394], ["H", 0.0, 0.8333, 0.3394], ["H", 1.0, 0.3333, 0.3394], ["Ga", 0.9891, 0.49, 0.9993], ["Ga", 0.1728, 0.8311, 0.9992], ["Ga", 0.0021, 0.0155, 0.0003], ["Ga", 0.1524, 0.3124, 0.0011], ["Ga", 0.3217, 0.6479, 0.997], ["Ga", 0.3372, 0.1563, 0.0008], ["Ga", 0.4954, 0.491, 0.0007], ["Ga", 0.6577, 0.8352, 0.9992], ["Ga", 0.5079, 0.9865, 0.0001], ["Ga", 0.6687, 0.3296, 0.0038], ["Ga", 0.8407, 0.6707, 0.9985], ["Ga", 0.8544, 0.1663, 0.9986], ["N", 0.1594, 0.6567, 0.0117], ["N", 0.3435, 0.9939, 0.0141], ["N", 0.177, 0.1618, 0.0155], ["N", 0.3255, 0.4855, 0.0128], ["N", 0.486, 0.8131, 0.0143], ["N", 0.5017, 0.3277, 0.0151], ["N", 0.6667, 0.6671, 0.0101], ["N", 0.8249, 0.9899, 0.0143], ["N", 0.6755, 0.1614, 0.0115], ["N", 0.8313, 0.502, 0.0141], ["N", 0.0065, 0.8424, 0.0115], ["N", 0.0013, 0.336, 0.0155], ["Ga", 0.1661, 0.6649, 0.0539], ["Ga", 0.3348, 0.9995, 0.055], ["Ga", 0.1684, 0.1665, 0.0559], ["Ga", 0.3316, 0.4982, 0.0544], ["Ga", 0.4974, 0.83, 0.0552], ["Ga", 0.4993, 0.3325, 0.0558], ["Ga", 0.6673, 0.6675, 0.0539], ["Ga", 0.8321, 0.9988, 0.0553], ["Ga", 0.6681, 0.165, 0.0545], ["Ga", 0.8343, 0.5013, 0.0553], ["Ga", 0.0017, 0.8357, 0.054], ["Ga", 0.0001, 0.3341, 0.0558], ["N", 0.0, 0.5, 0.0686], ["N", 0.1667, 0.8333, 0.0686], ["N", 0.0, 0.0, 0.0686], ["N", 0.1667, 0.3333, 0.0686], ["N", 0.3333, 0.6667, 0.0686], ["N", 0.3333, 0.1667, 0.0686], ["N", 0.5, 0.5, 0.0686], ["N", 0.6667, 0.8333, 0.0686], ["N", 0.5, 0.0, 0.0686], ["N", 0.6667, 0.3333, 0.0686], ["N", 0.8333, 0.6667, 0.0686], ["N", 0.8333, 0.1667, 0.0686], ["Ga", 0.0, 0.5, 0.1101], ["Ga", 0.1667, 0.8333, 0.1101], ["Ga", 0.0, 0.0, 0.1101], ["Ga", 0.1667, 0.3333, 0.1101], ["Ga", 0.3333, 0.6667, 0.1101], ["Ga", 0.3333, 0.1667, 0.1101], ["Ga", 0.5, 0.5, 0.1101], ["Ga", 0.6667, 0.8333, 0.1101], ["Ga", 0.5, 0.0, 0.1101], ["Ga", 0.6667, 0.3333, 0.1101], ["Ga", 0.8333, 0.6667, 0.1101], ["Ga", 0.8333, 0.1667, 0.1101], ["N", 0.1667, 0.6667, 0.1237], ["N", 0.3333, 1.0, 0.1237], ["N", 0.1667, 0.1667, 0.1237], ["N", 0.3333, 0.5, 0.1237], ["N", 0.5, 0.8333, 0.1237], ["N", 0.5, 0.3333, 0.1237], ["N", 0.6667, 0.6667, 0.1237], ["N", 0.8333, 1.0, 0.1237], ["N", 0.6667, 0.1667, 0.1237], ["N", 0.8333, 0.5, 0.1237], ["N", 0.0, 0.8333, 0.1237], ["N", 1.0, 0.3333, 0.1237], ["Ga", 0.1667, 0.6667, 0.1652], ["Ga", 0.3333, 1.0, 0.1652], ["Ga", 0.1667, 0.1667, 0.1652], ["Ga", 0.3333, 0.5, 0.1652], ["Ga", 0.5, 0.8333, 0.1652], ["Ga", 0.5, 0.3333, 0.1652], ["Ga", 0.6667, 0.6667, 0.1652], ["Ga", 0.8333, 1.0, 0.1652], ["Ga", 0.6667, 0.1667, 0.1652], ["Ga", 0.8333, 0.5, 0.1652], ["Ga", 0.0, 0.8333, 0.1652], ["Ga", 1.0, 0.3333, 0.1652], ["N", 0.0, 0.5, 0.1788], ["N", 0.1667, 0.8333, 0.1788], ["N", 0.0, 0.0, 0.1788], ["N", 0.1667, 0.3333, 0.1788], ["N", 0.3333, 0.6667, 0.1788], ["N", 0.3333, 0.1667, 0.1788], ["N", 0.5, 0.5, 0.1788], ["N", 0.6667, 0.8333, 0.1788], ["N", 0.5, 0.0, 0.1788], ["N", 0.6667, 0.3333, 0.1788], ["N", 0.8333, 0.6667, 0.1788], ["N", 0.8333, 0.1667, 0.1788], ["Ga", 0.0, 0.5, 0.2203], ["Ga", 0.1667, 0.8333, 0.2203], ["Ga", 0.0, 0.0, 0.2203], ["Ga", 0.1667, 0.3333, 0.2203], ["Ga", 0.3333, 0.6667, 0.2203], ["Ga", 0.3333, 0.1667, 0.2203], ["Ga", 0.5, 0.5, 0.2203], ["Ga", 0.6667, 0.8333, 0.2203], ["Ga", 0.5, 0.0, 0.2203], ["Ga", 0.6667, 0.3333, 0.2203], ["Ga", 0.8333, 0.6667, 0.2203], ["Ga", 0.8333, 0.1667, 0.2203], ["N", 0.1667, 0.6667, 0.2338], ["N", 0.3333, 1.0, 0.2338], ["N", 0.1667, 0.1667, 0.2338], ["N", 0.3333, 0.5, 0.2338], ["N", 0.5, 0.8333, 0.2338], ["N", 0.5, 0.3333, 0.2338], ["N", 0.6667, 0.6667, 0.2338], ["N", 0.8333, 1.0, 0.2338], ["N", 0.6667, 0.1667, 0.2338], ["N", 0.8333, 0.5, 0.2338], ["N", 0.0, 0.8333, 0.2338], ["N", 1.0, 0.3333, 0.2338], ["H", 0.3333, 1.0, 0.2555], ["H", 0.1667, 0.1667, 0.2555], ["H", 0.3333, 0.5, 0.2555], ["H", 0.5, 0.8333, 0.2555], ["H", 0.6667, 0.6667, 0.2555], ["H", 0.6667, 0.1667, 0.2555], ["H", 0.8333, 0.5, 0.2555], ["H", 0.0, 0.8333, 0.2555], ["H", 1.0, 0.3333, 0.2555], ["O", 0.8057, 0.828, 0.9409], ["N", 0.6997, 0.3604, 0.6348], ["O", 0.5148, 0.3134, 0.6869], ["O", 0.8298, 0.397, 0.8616], ["O", 0.3316, 0.6526, 0.6355], ["Zr", 0.2026, 0.1941, 0.8688], ["O", 0.8928, 0.4721, 0.7781], ["O", 0.0777, 0.9137, 0.9282], ["O", 0.1743, 0.2636, 0.8234], ["Zr", 0.7898, 0.3699, 0.8158], ["Zr", 0.0361, 0.4398, 0.8691], ["Zr", 0.7732, 0.0106, 0.6604], ["O", 0.603, 0.1883, 0.8246], ["O", 0.5437, 0.5925, 0.9099], ["Zr", 0.1874, 0.7007, 0.7286], ["O", 0.007, 0.1648, 0.9763], ["Zr", 0.4376, 0.0761, 0.8516], ["Si", 0.0634, 0.0787, 0.6979], ["Si", 0.6786, 0.574, 0.847], ["O", 0.3171, 0.4553, 0.6714], ["O", 0.3519, 0.976, 0.8053], ["Zr", 0.7135, 0.7792, 0.902], ["O", 0.6492, 0.3269, 0.9625], ["N", 0.3597, 0.1567, 0.9608], ["O", 0.497, 0.5632, 0.77], ["O", 0.9429, 0.7895, 0.7857], ["N", 0.7538, 0.3613, 0.7239], ["Si", 0.291, 0.7408, 0.8741], ["O", 0.8806, 0.7208, 0.9041], ["Zr", 0.6607, 0.4916, 0.7049], ["O", 0.7809, 0.5522, 0.8239], ["N", 0.1558, 0.1092, 0.7297], ["O", 0.8479, 0.6535, 0.6304], ["O", 0.6681, 0.9265, 0.9114], ["O", 0.0639, 0.4948, 0.7348], ["Zr", 0.1533, 0.5185, 0.6606], ["O", 0.9162, 0.4045, 0.9642], ["O", 0.6999, 0.1452, 0.682], ["O", 0.7347, 0.5584, 0.7502], ["O", 0.4798, 0.9976, 0.9274], ["O", 0.3477, 0.2545, 0.6333], ["O", 0.4957, 0.0447, 0.6319], ["Si", 0.9246, 0.7828, 0.9369], ["O", 0.2291, 0.403, 0.7652], ["Zr", 0.3633, 0.1711, 0.7165], ["Si", 0.4938, 0.3137, 0.9521], ["Si", 0.7985, 0.0717, 0.7601], ["O", 0.9897, 0.5215, 0.6346], ["O", 0.411, 0.0436, 0.691], ["O", 0.5305, 0.5453, 0.6315], ["O", 0.5828, 0.1917, 0.8803], ["O", 0.4531, 0.0985, 0.7447], ["Zr", 0.0073, 0.9173, 0.744], ["O", 0.6644, 0.8331, 0.6345], ["O", 0.141, 0.8379, 0.7501], ["O", 0.6816, 0.0541, 0.7835], ["Zr", 0.9838, 0.8259, 0.6563], ["Zr", 0.1459, 0.8174, 0.7952], ["N", 0.9789, 0.36, 0.8186], ["O", 0.3971, 0.8849, 0.8583], ["O", 0.1967, 0.1784, 0.677], ["O", 0.0614, 0.8165, 0.8368], ["Si", 0.4946, 0.4339, 0.897], ["O", 0.91, 0.078, 0.8186], ["O", 0.187, 0.67, 0.6877], ["O", 0.173, 0.7618, 0.891], ["Si", 0.0099, 0.2327, 0.8289], ["Zr", 0.8726, 0.2751, 0.7129], ["Si", 0.7833, 0.3275, 0.9443], ["Zr", 0.9233, 0.9025, 0.8201], ["O", 0.2379, 0.8505, 0.9629], ["O", 0.6462, 0.3202, 0.7798], ["O", 0.9072, 0.6774, 0.9619], ["O", 0.486, 0.4476, 0.9628], ["O", 0.5765, 0.8663, 0.6814], ["O", 0.1706, 0.6579, 0.7833], ["O", 0.7585, 0.7359, 0.8599], ["Zr", 0.0615, 0.8539, 0.8794], ["O", 0.6229, 0.6328, 0.6902], ["O", 0.1317, 0.0324, 0.7972], ["O", 0.3133, 0.5974, 0.9594], ["O", 0.3771, 0.6997, 0.896], ["N", 0.9885, 0.8968, 0.698], ["O", 0.1956, 0.6085, 0.853], ["Zr", 0.0784, 0.445, 0.775], ["O", 0.3895, 0.8035, 0.7325], ["O", 0.6082, 0.9383, 0.968], ["O", 0.8144, 0.1413, 0.6315], ["O", 0.7323, 0.8057, 0.8061], ["Si", 0.6981, 0.3545, 0.884], ["O", 0.9341, 0.1085, 0.6925], ["Zr", 0.2964, 0.9875, 0.9338], ["O", 0.3286, 0.1789, 0.8367], ["Si", 0.2505, 0.1861, 0.807], ["O", 0.1129, 0.4578, 0.9068], ["O", 0.5161, 0.3298, 0.9184], ["O", 0.9516, 0.9664, 0.6366], ["Si", 0.7622, 0.4259, 0.7557], ["O", 0.9969, 0.3746, 0.6818], ["O", 0.0179, 0.0025, 0.8651], ["Si", 0.8366, 0.5104, 0.6454], ["Zr", 0.5286, 0.0994, 0.7828], ["O", 0.1483, 0.327, 0.6338], ["O", 0.5545, 0.5442, 0.8255], ["O", 0.7872, 0.3953, 0.9137], ["Si", 0.2623, 0.3073, 0.6532], ["O", 0.8384, 0.5591, 0.6781], ["O", 0.2647, 0.0471, 0.8849], ["O", 0.4351, 0.371, 0.733], ["O", 0.9218, 0.2386, 0.757], ["Si", 0.3764, 0.4072, 0.7617], ["Zr", 0.5666, 0.1894, 0.6595], ["Zr", 0.5103, 0.6592, 0.659], ["O", 0.7458, 0.1672, 0.9395], ["Si", 0.6237, 0.0025, 0.9354], ["O", 0.1462, 0.857, 0.6355], ["Zr", 0.3077, 0.5351, 0.9204], ["Zr", 0.6739, 0.6273, 0.7892], ["N", 0.6247, 0.4546, 0.8739], ["Zr", 0.5251, 0.9653, 0.7095], ["O", 0.0364, 0.2551, 0.8639], ["O", 0.8644, 0.9708, 0.759], ["O", 0.3633, 0.2824, 0.784], ["O", 0.7138, 0.0582, 0.7307], ["N", 0.3204, 0.3666, 0.8929]]}, "definitions": "The barrier for holes is the channel's valence edge less the insulator's, and that for electrons is the insulator's conduction edge less the channel's. By our own rule, the glass's valence edge passes over one filled level for every 20 anions, which in oxides usually puts it 0.2 to 0.7 eV under the highest, and with nitrogen can put it further. Its conduction edge passes over up to as many empty levels that are spread over fewer than ten atoms.", "run_times": ["r²SCAN and HSE06 on the channel's crystal (4 atoms): 11 s on 16 vCPUs (Intel Xeon).", "melt, quench and vibrations of the glass with PET-MAD, 6 runs (102 atoms): 2,587 to 2,703 s each on 4 vCPUs (AMD EPYC).", "r²SCAN relaxation of the glass in the DFT code, 6 runs (102 atoms): 166 to 780 s each on 16 vCPUs (AMD EPYC, Intel Xeon).", "levels of the glass in the DFT code, once with HSE06 and twice with dielectric-dependent PBE0, 6 runs (102 atoms): 200 to 334 s each on 16 vCPUs (AMD EPYC, Intel Xeon).", "melt and quench of the insulator on the channel with PET-MAD, 10 runs (293 atoms): 1,430 to 2,795 s each on 16 vCPUs (AMD EPYC, Intel Xeon).", "r²SCAN relaxation of the stack in the DFT code, 10 runs (383 atoms): 269 to 546 s each on 16 vCPUs (AMD EPYC, Intel Xeon)."]}